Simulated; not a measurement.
{"formula": "Ca3Rh2Ag", "space_group": "P4/mmm", "property": "relaxed structure and formation energy", "method": {"name": "r²SCAN", "program": "dft", "known_error": "On alloys and other crystals with few anions or none in our tests, it missed measured formation enthalpies by 0.05 eV per atom and volumes by 1.5% on average. Its competing phases and elements may have used any of our builds. Put on one zero, their energies agreed within 0.13 meV per atom in nine of ten, but about one magnetic run in fifty ended in another state."}, "notes": ["A learned potential took the relaxation's first steps, and DFT finished it. No distortion of lower symmetry was looked for, except any that an order of spins or orbitals brings, so the crystal may be unstable against one.", "The hull is built from a list of measured and predicted phases of these elements, in the same method. Most of those were relaxed by a learned potential and then loosely by DFT, which in a few left the potential's cell as it was.", "In our tests the cohesive energies of 22 transition metals missed by 0.4 eV per atom on average, and a compound carries its elements' errors in proportion.", "The states at the Fermi level are averaged over about 0.1 eV.", "A label such as Ca1 counts that element's sites, in the structure's order.", "The formation energy is relative to fcc Ca, fcc Rh and fcc Ag.", "Our list of phases has no other structure of this formula, so none was compared."], "values": {"formation_energy_eV_per_atom": -0.307, "energy_above_hull_meV_per_atom": 64, "cohesive_energy_eV_per_atom": 3.64, "band_gap_eV": 0.0, "states_at_fermi_level_per_eV_per_atom": 0.39, "unenhanced_sommerfeld_coefficient_mJ_per_K2_per_mol_of_atoms": 0.92, "density_g_per_cm3": 5.64, "volume_Å3_per_atom": 21.29, "magnetic_order": "none", "dimensions_of_bonding": 3, "is_polar": false, "nearest_neighbours_Å": {"Ca–Rh": 2.91, "Ca–Ag": 3.2}, "neighbours": {"Ca1": "8 Rh at 2.99 Å and 6 Ca (4 at 3.39 and 2 at 3.43 Å)", "Ca2": "4 Rh at 2.91 Å, 4 Ag at 3.20 Å and 5 Ca (4 at 3.39 and 1 at 3.43 Å)", "Rh": "8 Ca (4 at 2.91 and 4 at 2.99 Å) and 4 Rh at 3.39 Å", "Ag": "8 Ca at 3.20 Å and 4 Ag at 3.39 Å"}, "shortest_distances_of_other_pairs_Å": {"Rh–Ag": 3.77}, "lowest_mixture_of_other_formulas": [{"formula": "Ca5Rh2Ag", "space_group": "I4/mcm", "share_of_atoms": 0.444, "formation_energy_eV_per_atom": -0.346, "structure_is_by_analogy": true}, {"formula": "CaRh2", "space_group": "P6_3/mmc", "share_of_atoms": 0.333, "formation_energy_eV_per_atom": -0.448, "structure_is_by_analogy": true}, {"formula": "CaAg", "space_group": "Pnma", "share_of_atoms": 0.222, "formation_energy_eV_per_atom": -0.308, "structure_is_by_analogy": true}], "energy_above_that_mixture_meV_per_atom": 64}, "structure": {"cell": {"a": 3.393, "c": 11.098}, "sites": [["Ca", "1a", 0, 0, 0], ["Ca", "2g", 0, 0, 0.3089], ["Rh", "2h", 0.5, 0.5, 0.1602], ["Ag", "1d", 0.5, 0.5, 0.5]], "relaxed_in": "r²SCAN", "before_relaxation": {"source": "a calculated one from the Alexandria database", "space_group": "P4/mmm", "cell": {"a": 3.436, "c": 11.072}, "sites": [["Ca", "1a", 0, 0, 0], ["Ca", "2g", 0, 0, 0.3088], ["Rh", "2h", 0.5, 0.5, 0.1605], ["Ag", "1d", 0.5, 0.5, 0.5]]}}, "notes_on_the_results": {"notes": ["The CaAg in the mixture lies 2 meV per atom below a measured form, which is in space group Cmcm (COD 1509163).", "No lower state came from starting with parallel or opposed spins."]}, "run_times": {"relaxation_and_ground_state": ["The learned potential PET-MAD, first guess at the structure, which DFT may not use (6 atoms): 13 s on 4 vCPUs (AMD EPYC).", "r²SCAN single point, 11 runs: from 8 s (6 atoms, 64 k-points, spin-polarised) to 40 s (12 atoms, 128 k-points, spin-polarised, light settings) on 4 vCPUs, summing to 3.0 min.", "r²SCAN relaxation (6 atoms, 288 k-points, 5 steps): 15 s on 4 vCPUs (AMD EPYC).", "r²SCAN single point with band energies (6 atoms, 384 k-points, bands at 164 k-points): 15 s on 4 vCPUs (Intel Xeon).", "Together these used 15 vCPU-minutes."]}}